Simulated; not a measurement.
{"formula": "CaSbF5", "space_group": "P2_1/c", "property": "orbital make-up of the electronic states", "method": {"name": "r²SCAN, with Löwdin's projections of the states", "program": "our DFT code", "known_error": "In our tests on 61 crystals, our DFT code and VASP agreed within 0.05 eV on a centre and 1 point on a share nine times in ten, but another choice of orbitals often changes a share by 10 to 60% of itself, and typically moves a centre by 0.1 eV, or by 0.3 for an early metal's d and 0.7 for a metal's p."}, "notes": ["Our DFT code projects the states on free atoms' orbitals, made orthogonal by Löwdin's method, and our own script averages over energy, so counts and shares are approximate.", "A shell's centre is the mean energy of the middle 80% of its filled states, over all its element's atoms, and its marks are the means around their 10% and 90% points. Its count includes its share of the bonds, so a formally empty shell has one too.", "What a shell has below the lowest energy that is counted, as in the 2s bands of N, O and F, is left out, so its count can be short.", "Energies are from the valence-band top, and states are counted down to −12 eV, or −17 for Sb 5s. A shell may have gaps between its marks, so its centre is a mean and needn't be a level. Weight in a distant band can pull a mark far out, and the centre too.", "The shares of the highest filled and the lowest empty state are means over any states that are degenerate with them. Those within 0.3 eV can differ, since a flatter band nearby can outweigh that state.", "The rest of the states lies in shells that aren't named, such as most elements' outer s, or in no orbital, as between the atoms. Most metals' empty p shells aren't projected on, so their neighbours' counts and shares take in part of that weight.", "The empty d shell of Ca is projected on for the shares, and not for the counts.", "The d shell of Ca is wide enough to take in part of the neighbours' states, so its weight in the filled states can be too high.", "These states are calculated without spin–orbit coupling, which would split Sb 5p.", "The remaining notes are on the crystal's structure and ground state.", "The gap of a halide in r²SCAN is typically 25 to 35% too narrow, by our tests."], "caution": "The crystal's structure or ground state is in some doubt; see the notes after the results.", "values": {"filled_shells": {"Sb 5s": {"electrons_per_atom": 1.7, "centre_eV": -5.06, "lower_mark_eV": -8.4, "upper_mark_eV": -0.2}, "Sb 5p": {"electrons_per_atom": 1.1, "centre_eV": -3.98, "lower_mark_eV": -5.4, "upper_mark_eV": -0.3}, "F 2p": {"electrons_per_atom": 5.7, "centre_eV": -3.42, "lower_mark_eV": -5.3, "upper_mark_eV": -2.2}}, "shares_within_0.3_eV_of_the_valence_band_top_percent": {"F 2p": 51, "Sb 5s": 34, "Sb 5p": 13, "Ca 3d": 1, "the rest": 2}, "shares_within_0.3_eV_of_the_conduction_band_bottom_percent": {"Sb 5p": 65, "F 2p": 13, "Ca 3d": 4, "Sb 5s": 2, "the rest": 16}, "shares_of_the_highest_filled_state_percent": {"F 2p": 52, "Sb 5s": 33, "Sb 5p": 13, "Ca 3d": 1, "the rest": 1}, "shares_of_the_lowest_empty_state_percent": {"Sb 5p": 63, "F 2p": 12, "Ca 3d": 5, "Sb 5s": 2, "the rest": 17}}, "structure": {"cell": {"a": 5.989, "b": 10.875, "c": 8.046, "beta": 129.18}, "sites": [["Ca", "4e", -0.0061, 0.0123, 0.2477], ["Sb", "4e", 0.4365, 0.748, 0.6577], ["F", "4e", 0.1459, 0.5989, 0.0607], ["F", "4e", 0.1655, 0.5922, 0.5933], ["F", "4e", 0.1413, 0.7335, 0.3415], ["F", "4e", 0.3889, 0.1156, 0.918], ["F", "4e", 0.4071, 0.1232, 0.4379]], "relaxed_in": "r²SCAN", "starting_structure": "a calculated one from the Alexandria database"}, "ground_state": {"method": "r²SCAN", "program": "our DFT code", "energy_above_hull_meV_per_atom": 14, "magnetic_order": "none"}, "notes_on_the_results": {"notes": ["The remaining notes are on the crystal's structure and ground state.", "The crystal's relaxation moved far from the starting structure.", "Started from a learned potential's guess instead, DFT relaxes the crystal into another form, with space group Cmcm and 13.82 Å³ per atom, which is 3 meV per atom lower."]}, "run_times": {"this_property": ["Our DFT code, r²SCAN single point with density of states, 2 runs (28 atoms, 60 k-points, 450-point k-mesh for the density of states): 50 to 51 s each on 16 vCPUs (AMD EPYC).", "Of these, the runs added for the analysis of the shells (methods run: r²SCAN) used 14 vCPU-minutes.", "Of these, the runs added for the analysis of the band edges (methods run: r²SCAN) used 13 vCPU-minutes.", "A calculation may also rest on runs that weren't added for it."]}}